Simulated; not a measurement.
{"formula": "Ta2Se3", "space_group": "P2_1/m", "property": "vacancy", "of": {"defect": "Se vacancy", "charge": 0}, "method": {"name": "r²SCAN supercell, relaxed in a fixed cell", "program": "dft", "known_error": "In 25 pure metals the vacancy's energy was 0.3 eV from the measured one on average and up to 1.1 eV off; no alloy or metallic compound was checked, and of magnetic compounds only two oxides, whose O vacancies were 0.3 and 0.9 eV too high."}, "notes": ["An element's sites are numbered in the order in which the structure lists them.", "The values leave out spin–orbit coupling.", "The remaining notes are on the crystal's structure and ground state.", "A real form can lie above another if it is made at high pressure or temperature. DFT can also misrank two forms, as r²SCAN puts rutile above anatase, and hcp Co above bcc."], "caution": "The crystal's structure or ground state is in some doubt; see the notes after the results.", "structure": {"cell": {"a": 6.608, "b": 3.427, "c": 9.282, "beta": 104.54}, "sites": [["Ta", "2e", 0.1141, 0.25, 0.1331], ["Ta", "2e", 0.3245, 0.25, 0.5008], ["Se", "2e", 0.5251, 0.25, 0.2953], ["Se", "2e", 0.729, 0.25, 0.0125], ["Se", "2e", 0.9666, 0.25, 0.6579]], "relaxed_in": "r²SCAN", "starting_structure": "a calculated one from the Materials Project"}, "values": {"formation_energy_with_its_atom_put_in_its_element_eV": null, "element_as": null, "change_of_net_moment_muB": null}, "ground_state": {"method": "r²SCAN", "program": "dft", "energy_above_hull_meV_per_atom": 19, "magnetic_order": "none"}, "notes_on_the_results": {"notes": ["Its energy isn't settled. The crystal itself has a lower form, into which the defect lets it relax. With the atom put back, the supercell of 60 atoms relaxes to 5 meV per atom under the crystal, or 0.28 eV in all. There Ta has moved furthest, by 0.25 Å, and to within 0.1 Å the space group is P2_1/m. In a metal, so small a gain may come from the sampling of k-points. In a supercell of 60 atoms that repeats every 10.0 Å, the calculation gave 3.25 eV for the vacancy on Se2, against trigonal Se (space group P3_121). The vacancy is set against the supercell relaxed without it, which lies 0.28 eV under the undistorted crystal. The cell's net moment changed by 0.98 μB. A lone vacancy's energy in this crystal may be very different, so nothing here counts as a value. A learned potential (PET-OMat) gave DFT its first guess.", "The remaining notes are on the crystal's structure and ground state.", "Another structure of this formula, one built by analogy with a form of Nb₂Te₃, in space group C2/m, lies 6 meV per atom below the crystal."]}, "run_times": {"this_property": ["The learned potential PET-OMat, relaxations of a supercell with a vacancy (59 atoms, 3 defect positions): 31 s on 16 vCPUs (Intel Xeon).", "r²SCAN relaxation in a fixed cell, 5 runs (18 k-points): from 2.0 min (59 atoms, 9 steps) to 6.6 min (59 atoms, spin-polarised, 9 steps) on 16 vCPUs (AMD EPYC), summing to 16 min.", "r²SCAN single point, 12 runs: from 18 s (10 atoms, 720 k-points) to 5.2 min (60 atoms, 120 k-points) on 16 vCPUs (AMD EPYC), summing to 26 min.", "r²SCAN single point (10 atoms, 108 k-points): 16 s on 4 vCPUs (AMD EPYC).", "r²SCAN single point (59 atoms, 120 k-points, spin-polarised): 7.3 min on 32 vCPUs (AMD EPYC).", "Together these used 15 vCPU-hours.", "Its runs, timed or not, include those on the perfect crystal, but not any shared ones behind its element's energy."]}}